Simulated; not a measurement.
{"material": "amorphous Hf₆₁Ti₃₉ oxide", "nominal_atomic_percent": {"Hf": 20.33, "O": 66.67, "Ti": 13.0}, "how_its_cells_were_made": "The learned potential PET-MAD-S 1.6 cooled 6 melts of about 100 atoms (starting temperature 4000 to 4400 K) at 87 to 97 K/ps, with its pressure corrected to DFT's, to 45% of their starting temperature, and then to 300 K in a few ps. VASP, in r²SCAN+rVV10 without spin, then relaxed each glass's atoms and volume at 0 K. Springs kept the hot anions from pairing. So fast a quench leaves more disorder than a real glass has, and the composition may really crystallise or unmix.", "cell": "Number 1 of 6. One cell's values scatter about the glass's.", "atoms_in_the_cell": {"Hf": 20, "O": 66, "Ti": 13}, "structure": {"method": "A learned potential's quench, last relaxed in r²SCAN+rVV10 by our DFT code.", "cubic_cell_side_angstrom": 10.571, "positions_angstrom": {"Hf": [[3.13, 8.86, 3.6], [9.42, 8.2, 4.53], [0.66, 0.61, 8.15], [1.64, 4.02, 7.28], [6.26, 10.45, 10.17], [5.96, 3.49, 6.38], [3.17, 1.22, 6.32], [9.18, 5.86, 6.72], [6.28, 4.54, 2.55], [8.14, 1.89, 2.76], [1.59, 7.78, 6.95], [9.55, 8.27, 9.08], [3.61, 3.5, 3.89], [4.71, 6.05, 8.92], [2.63, 1.06, 1.22], [8.55, 2.79, 8.07], [6.51, 8.65, 7.04], [0.05, 3.62, 0.15], [8.26, 8.11, 1.44], [4.3, 6.4, 5.61]], "O": [[4.88, 7.62, 7.66], [5.34, 4.56, 4.59], [9.46, 4.76, 1.39], [8.91, 6.9, 10.52], [9.02, 4.33, 9.45], [2.93, 8.01, 5.48], [1.89, 7.4, 2.77], [0.07, 7.17, 5.79], [10.29, 4.12, 6.98], [4.76, 1.32, 10.45], [8.59, 6.33, 4.78], [4.96, 9.8, 2.94], [9.47, 1.13, 7.16], [4.94, 5.06, 7.13], [7.39, 6.2, 2.04], [0.5, 9.34, 3.95], [2.45, 7.85, 8.87], [10.01, 10.2, 9.57], [8.1, 3.88, 3.48], [9.84, 7.32, 2.62], [7.5, 0.56, 1.3], [3.02, 10.14, 7.52], [5.58, 9.71, 5.5], [2.9, 0.13, 4.51], [4.6, 2.24, 7.5], [1.31, 5.41, 0.98], [3.29, 6.18, 10.42], [7.77, 4.48, 6.72], [2.92, 5.44, 4.36], [1.12, 0.83, 6.05], [0.14, 6.69, 8.34], [9.61, 2.09, 1.28], [2.01, 2.77, 0.37], [4.61, 7.42, 3.65], [8.22, 7.51, 7.68], [6.23, 10.17, 8.23], [2.09, 0.09, 9.94], [2.03, 2.17, 7.92], [0.33, 9.19, 7.61], [6.41, 6.07, 9.79], [3.87, 1.78, 2.61], [7.32, 1.97, 6.42], [7.8, 9.1, 10.28], [9.72, 9.61, 1.52], [7.16, 0.65, 4.08], [1.32, 4.6, 9.27], [4.12, 4.07, 9.69], [2.27, 9.66, 1.84], [6.59, 3.38, 8.53], [7.68, 8.61, 3.33], [7.75, 1.35, 9.48], [8.36, 9.42, 5.83], [9.56, 1.25, 4.27], [2.54, 5.87, 7.05], [0.64, 7.92, 0.1], [2.52, 3.13, 5.55], [10.23, 2.1, 9.36], [6.95, 3.87, 0.81], [1.25, 1.32, 2.66], [0.13, 5.0, 3.93], [6.16, 2.47, 2.83], [4.38, 4.59, 1.95], [4.78, 2.03, 5.08], [6.22, 7.25, 5.48], [2.14, 3.88, 2.56], [4.67, 9.19, 10.31]], "Ti": [[9.13, 5.38, 3.12], [0.86, 0.57, 4.22], [7.88, 5.25, 0.04], [5.33, 0.96, 3.65], [6.01, 8.57, 4.13], [1.48, 6.44, 9.84], [9.04, 0.74, 0.09], [3.26, 9.47, 9.21], [8.41, 0.71, 5.66], [5.1, 2.64, 9.21], [2.99, 4.42, 0.71], [0.69, 8.63, 1.79], [1.59, 5.57, 3.09]]}}, "density": {"method": "The volume that VASP's r²SCAN+rVV10 gave after the learned potential's quench.", "known_error": "It was 4% from the measured density (root mean square) in 45 oxide glasses and dense films.", "g_per_cm3": 7.38}, "thermal_conductivity": {"method": "Calculated by the harmonic theory of Allen and Feldman, in r²SCAN+rVV10 without spin, by our plane-wave PAW DFT code. That relaxed the cell's atoms again at its volume, to 0.003 eV/Å, and found its force constants by perturbation theory, at 500 eV and Γ. They were interpolated to 4×4×4 wavevectors, with the long-ranged forces of the Born charges. A mode's diffusivity sums its couplings to the others by the heat flux, and we gave that sum's delta function a Gaussian's standard deviation of 1.2 meV, which is four spacings of the lower half of the modes. The modes have Bose–Einstein statistics, and the structure is frozen at every temperature. Anharmonicity, the long free paths of sound waves, any electrons' heat and a film's interfaces are left out.", "known_error": "It usually reads low, and it failed its check on films. For about 55 bulk oxide glasses at room temperature, it gave a median 0.8 of the measured value, and 0.65 to 1.1 for eight in ten. About a quarter of those were measured as diffusivities, which we multiplied by our own heat capacities. For 19 oxide and nitride films the median was 0.8 too, but that range was 0.5 to 1.6, and it predicted the changes between one laboratory's films no better than assuming none. In–Zn and In–Ga–Zn oxides read 0.45 to 0.75, and no oxide of Hf or Zr could be checked. Other temperatures are nearly unchecked, and the cold values can be much lower still, as Si₃N₄'s was at 100 K.", "at_300_k_w_per_m_k": 0.85, "along_x_y_and_z_at_300_k_w_per_m_k": [0.877, 0.835, 0.838], "by_temperature_w_per_m_k": {"100 K": 0.381, "150 K": 0.548, "200 K": 0.68, "250 K": 0.778, "300 K": 0.85, "400 K": 0.942, "500 K": 0.994, "600 K": 1.03}}, "dielectric_response": {"method": "Perturbation theory in r²SCAN+rVV10 by our DFT code, on a shifted 2×2×2 mesh, with the ions' part from the harmonic modes at Γ. One soft mode can dominate that part in a cell.", "known_error": "These weren't themselves checked against measurements. In 356 oxide cells both constants were a median 2% above those of a method in VASP, whose static constant erred by about 25% against measured oxides. That one was 1.6 to 1.8 times too high for five of nine films with much La or Zr, and only 0.4 to 0.6 of the four highest measured constants, those of Nb₂O₅, SrTa₂O₆, LaLuO₃ and a bismuth borate.", "electronic_dielectric_constant": 4.78, "static_dielectric_constant": 21.1, "mean_born_charges_e": {"Hf": 5.19, "O": -2.52, "Ti": 4.8}}, "run_times": ["r²SCAN+rVV10 relaxation, perturbation theory with a field and Allen–Feldman sums in our DFT code (99 atoms): 765 s on 16 vCPUs (AMD EPYC)."]}